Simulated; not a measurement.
{"material": "amorphous Si₀.₆Ge₀.₄O₂ on monolayer MoSe₂", "family": "amorphous insulators on monolayer channels", "design": {"channel": "MoSe2", "host": "Si", "guest": "Ge", "share": 0.4, "nitrogen": 0}, "what": "one cell of amorphous Si₀.₆Ge₀.₄O₂", "formula": "Ge15O76Si23", "method": "Quenched from the melt with the learned potential PET-MAD, which also gave the vibrations, and relaxed with its cell in r²SCAN (our DFT code). The gap with vibrations is from one snapshot, so its difference from the gap at rest is noisy. A gap is at Γ. It passes over one filled level for every 20 anions, and up to as many empty ones that are spread over fewer than ten atoms. The optical permittivity is from r²SCAN in VASP.", "check_against_measurements": {"summary": "This method failed its check, against 20 barriers for holes by photoemission on MoS₂ and WS₂ of one or more layers. A change of insulator was 1.31 eV off (root mean square), where 0.5 was allowed and predicting no change gives 1.28. The values were 1.0 eV off, and the worst, one each of TiO₂ and ZnO, 2.5 eV. Three changes of channel on silica were 0.95 eV off, against 0.57. Six conduction edges by internal photoemission were from 0.4 eV too low to 1.4 eV too high. These figures are from before hydrogen was tethered to the anions in the melt. The channel's gap, which the barrier for electrons subtracts, is unchecked, as are the density, the permittivity and the bonds.", "properties": {}}, "caveats": ["By our own rule, a cell is partly crystallised if its cations' strongest Bragg peak is over half a perfect crystal's. Glassy ones have 0.15 to 0.4 of it, and some lie between.", "The hybrid's gaps of these glasses can miss those of real films by about 2 eV either way. Silica's is 9.9 eV against a measured 8.9 (Afanas'ev and Stesmans, 2000)."], "quench_ps": 13.8, "partly_crystallised": false, "density_g_cm3": 2.783, "optical_permittivity_zz": 2.299, "gap_ev": {"r2scan": 5.305, "hse06": 6.525, "dielectric_dependent_pbe0": 9.328, "dielectric_dependent_pbe0_with_vibrations": 8.92}, "cations": {"Ge": {"anions_around": 4.133, "median_bond_angstrom": 1.745}, "Si": {"anions_around": 4.0, "median_bond_angstrom": 1.62}}, "largest_force_left_ev_angstrom": 0.036, "structure_from_learned_potential": {"lattice_angstrom": [[12.048, 0.0, 0.0], [0.0, 12.048, 0.0], [0.0, 0.0, 12.048]], "sites_fractional": [["Si", 0.607, 0.3933, 0.509], ["Ge", 0.421, 0.9502, 0.0808], ["Ge", 0.116, 0.3208, 0.0101], ["Ge", 0.1346, 0.3203, 0.3855], ["Si", 0.8212, 0.1249, 0.0465], ["O", 0.0348, 0.0361, 0.1877], ["O", 0.0478, 0.4309, 0.3525], ["O", 0.2652, 0.8305, 0.4815], ["Si", 0.8958, 0.8403, 0.7079], ["O", 0.3499, 0.844, 0.151], ["O", 0.9904, 0.6045, 0.2175], ["O", 0.4968, 0.9706, 0.4063], ["Ge", 0.5234, 0.6419, 0.4503], ["O", 0.8428, 0.73, 0.5303], ["O", 0.4659, 0.0498, 0.1716], ["O", 0.4439, 0.4831, 0.0722], ["O", 0.7359, 0.7466, 0.3327], ["O", 0.0101, 0.7309, 0.3888], ["O", 0.5948, 0.7465, 0.5263], ["Ge", 0.2507, 0.9462, 0.9026], ["O", 0.1281, 0.0042, 0.5941], ["Si", 0.935, 0.6501, 0.4702], ["Ge", 0.2362, 0.7709, 0.0986], ["Ge", 0.5535, 0.0193, 0.282], ["O", 0.6363, 0.7192, 0.1258], ["O", 0.2446, 0.4256, 0.701], ["O", 0.4872, 0.6806, 0.964], ["O", 0.9063, 0.9368, 0.8002], ["O", 0.1973, 0.4005, 0.9198], ["Ge", 0.0783, 0.642, 0.678], ["O", 0.9308, 0.1056, 0.515], ["Si", 0.4843, 0.3551, 0.0805], ["Si", 0.685, 0.2538, 0.7086], ["O", 0.8737, 0.1145, 0.9226], ["O", 0.1563, 0.2335, 0.736], ["O", 0.6066, 0.5266, 0.4842], ["O", 0.5518, 0.836, 0.7613], ["Si", 0.6743, 0.8477, 0.8096], ["O", 0.4473, 0.9674, 0.6227], ["Si", 0.022, 0.7314, 0.2515], ["O", 0.3809, 0.6373, 0.4776], ["Si", 0.9233, 0.9619, 0.2026], ["O", 0.3776, 0.2761, 0.0941], ["Si", 0.4671, 0.2463, 0.615], ["Si", 0.2235, 0.3047, 0.6462], ["O", 0.8879, 0.216, 0.119], ["O", 0.3408, 0.8956, 0.8028], ["O", 0.7654, 0.1419, 0.6994], ["O", 0.9439, 0.8287, 0.1963], ["Si", 0.2206, 0.4853, 0.8197], ["Si", 0.1216, 0.0864, 0.2792], ["O", 0.53, 0.6881, 0.312], ["O", 0.9986, 0.587, 0.5706], ["O", 0.6965, 0.3401, 0.6014], ["O", 0.2717, 0.6354, 0.0652], ["O", 0.8653, 0.4228, 0.2245], ["Si", 0.0038, 0.045, 0.6139], ["O", 0.8324, 0.0067, 0.1125], ["O", 0.1663, 0.2849, 0.1373], ["O", 0.5017, 0.1531, 0.5242], ["O", 0.7594, 0.3874, 0.0203], ["O", 0.7177, 0.3047, 0.8282], ["O", 0.3912, 0.7581, 0.6496], ["O", 0.3321, 0.5524, 0.8565], ["O", 0.9912, 0.1134, 0.7281], ["O", 0.1126, 0.5669, 0.7954], ["O", 0.6325, 0.1403, 0.2935], ["O", 0.0731, 0.1936, 0.3464], ["Ge", 0.7217, 0.7858, 0.4725], ["Si", 0.559, 0.2584, 0.294], ["Si", 0.4333, 0.8678, 0.7113], ["O", 0.871, 0.9831, 0.3261], ["O", 0.7662, 0.8038, 0.7172], ["O", 0.0731, 0.2039, 0.9315], ["O", 0.431, 0.2233, 0.3048], ["O", 0.156, 0.3145, 0.5307], ["O", 0.5512, 0.3277, 0.9667], ["Ge", 0.8789, 0.3597, 0.0962], ["Si", 0.0964, 0.1461, 0.8149], ["Si", 0.6808, 0.2975, 0.9579], ["Si", 0.3075, 0.7236, 0.5529], ["O", 0.1224, 0.9789, 0.3653], ["O", 0.5325, 0.8867, 0.014], ["O", 0.6833, 0.769, 0.9182], ["O", 0.3333, 0.0237, 0.9922], ["O", 0.6185, 0.3294, 0.3926], ["O", 0.8782, 0.5552, 0.3957], ["O", 0.6983, 0.1748, 0.0172], ["O", 0.927, 0.925, 0.5959], ["O", 0.4867, 0.3685, 0.564], ["O", 0.6925, 0.978, 0.8383], ["Si", 0.5834, 0.7617, 0.0089], ["Ge", 0.2081, 0.9623, 0.4784], ["Ge", 0.3028, 0.246, 0.2166], ["Si", 0.4404, 0.0361, 0.5079], ["O", 0.2456, 0.1096, 0.2355], ["O", 0.3386, 0.236, 0.6425], ["O", 0.146, 0.7603, 0.2105], ["O", 0.7277, 0.9327, 0.4944], ["O", 0.1854, 0.8393, 0.9781], ["O", 0.1552, 0.0273, 0.8342], ["O", 0.2609, 0.3415, 0.3227], ["Ge", 0.8134, 0.053, 0.8084], ["Ge", 0.384, 0.5833, 0.9888], ["O", 0.9958, 0.7544, 0.7228], ["O", 0.9967, 0.4043, 0.0266], ["Ge", 0.8536, 0.9941, 0.4649], ["O", 0.5712, 0.3353, 0.1828], ["Si", 0.9487, 0.4993, 0.2942], ["Si", 0.6268, 0.7623, 0.2522], ["O", 0.3115, 0.0605, 0.4781], ["O", 0.2, 0.669, 0.6078], ["O", 0.5529, 0.2242, 0.7166], ["O", 0.6167, 0.8959, 0.2418]]}, "structure_after_r2scan": {"lattice_angstrom": [[12.183, 0.482, -0.228], [0.482, 12.021, 0.395], [-0.228, 0.395, 12.06]], "sites_fractional": [["Si", 0.5912, 0.3761, 0.5116], ["Ge", 0.4266, 0.9501, 0.0702], ["Ge", 0.1102, 0.3123, 0.9915], ["Ge", 0.1536, 0.3196, 0.3712], ["Si", 0.8213, 0.1417, 0.0612], ["O", 0.029, 0.0524, 0.197], ["O", 0.0613, 0.4292, 0.322], ["O", 0.2682, 0.839, 0.5151], ["Si", 0.904, 0.8462, 0.7227], ["O", 0.3564, 0.845, 0.1397], ["O", 0.0019, 0.6219, 0.2031], ["O", 0.4729, 0.9726, 0.4085], ["Ge", 0.5258, 0.6389, 0.4602], ["O", 0.857, 0.7326, 0.5157], ["O", 0.4652, 0.0531, 0.1515], ["O", 0.4268, 0.4852, 0.0899], ["O", 0.7272, 0.7376, 0.3286], ["O", 0.0281, 0.7305, 0.3794], ["O", 0.6112, 0.7282, 0.5304], ["Ge", 0.2574, 0.959, 0.8893], ["O", 0.0986, 0.0115, 0.5799], ["Si", 0.9531, 0.654, 0.4589], ["Ge", 0.2386, 0.7873, 0.0896], ["Ge", 0.5283, 0.0226, 0.2842], ["O", 0.6216, 0.7076, 0.1349], ["O", 0.25, 0.427, 0.6994], ["O", 0.4877, 0.6698, 0.9599], ["O", 0.9226, 0.9353, 0.8146], ["O", 0.2047, 0.3812, 0.9136], ["Ge", 0.0903, 0.6439, 0.6777], ["O", 0.8897, 0.1147, 0.5092], ["Si", 0.4772, 0.3571, 0.085], ["Si", 0.6751, 0.2431, 0.7212], ["O", 0.875, 0.1053, 0.946], ["O", 0.1297, 0.2566, 0.7049], ["O", 0.5981, 0.5083, 0.4851], ["O", 0.5677, 0.8464, 0.7654], ["Si", 0.6864, 0.837, 0.8269], ["O", 0.4345, 0.9593, 0.626], ["Si", 0.0373, 0.7406, 0.2431], ["O", 0.3883, 0.6431, 0.4955], ["Si", 0.9288, 0.9731, 0.2192], ["O", 0.3789, 0.2751, 0.0864], ["Si", 0.4583, 0.235, 0.6248], ["Si", 0.2248, 0.3146, 0.6394], ["O", 0.889, 0.2352, 0.1179], ["O", 0.3487, 0.8802, 0.8121], ["O", 0.7598, 0.13, 0.7284], ["O", 0.9559, 0.8453, 0.189], ["Si", 0.2271, 0.4761, 0.8198], ["Si", 0.1294, 0.0862, 0.2783], ["O", 0.5214, 0.6851, 0.3205], ["O", 0.0241, 0.592, 0.5648], ["O", 0.6845, 0.319, 0.6049], ["O", 0.2661, 0.6563, 0.0402], ["O", 0.8736, 0.4545, 0.199], ["Si", 0.9774, 0.0569, 0.6082], ["O", 0.8237, 0.0317, 0.1458], ["O", 0.1637, 0.2655, 0.1201], ["O", 0.4868, 0.1454, 0.5333], ["O", 0.753, 0.408, 0.0073], ["O", 0.7, 0.3133, 0.8272], ["O", 0.4137, 0.7451, 0.6703], ["O", 0.3339, 0.538, 0.861], ["O", 0.9812, 0.1239, 0.7185], ["O", 0.1141, 0.5596, 0.7986], ["O", 0.6321, 0.1173, 0.3052], ["O", 0.0945, 0.1925, 0.3522], ["Ge", 0.7241, 0.7778, 0.4646], ["Si", 0.5566, 0.2394, 0.3004], ["Si", 0.4417, 0.8601, 0.7218], ["O", 0.8956, 0.96, 0.3491], ["O", 0.7831, 0.8024, 0.7389], ["O", 0.0679, 0.2061, 0.9082], ["O", 0.4362, 0.1885, 0.2978], ["O", 0.1849, 0.3387, 0.5109], ["O", 0.5448, 0.3539, 0.9712], ["Ge", 0.879, 0.3791, 0.0812], ["Si", 0.0913, 0.1603, 0.789], ["Si", 0.6734, 0.3193, 0.9572], ["Si", 0.3208, 0.7231, 0.578], ["O", 0.1372, 0.9715, 0.3604], ["O", 0.53, 0.8768, 0.0025], ["O", 0.6837, 0.7432, 0.929], ["O", 0.3392, 0.0329, 0.9738], ["O", 0.6004, 0.3098, 0.4002], ["O", 0.9024, 0.5623, 0.3843], ["O", 0.6989, 0.1965, 0.0238], ["O", 0.9071, 0.9369, 0.608], ["O", 0.4733, 0.3575, 0.5658], ["O", 0.7103, 0.9564, 0.8743], ["Si", 0.5787, 0.7466, 0.0091], ["Ge", 0.2004, 0.9694, 0.4895], ["Ge", 0.302, 0.23, 0.1989], ["Si", 0.4237, 0.036, 0.5116], ["O", 0.2511, 0.0965, 0.2305], ["O", 0.3343, 0.229, 0.6614], ["O", 0.1588, 0.7652, 0.204], ["O", 0.714, 0.9257, 0.4816], ["O", 0.1799, 0.8734, 0.9746], ["O", 0.1744, 0.0483, 0.7993], ["O", 0.2711, 0.3302, 0.2977], ["Ge", 0.8166, 0.0388, 0.8399], ["Ge", 0.3802, 0.5863, 0.9866], ["O", 0.0083, 0.7593, 0.7179], ["O", 0.9923, 0.4058, 0.0028], ["Ge", 0.8324, 0.9937, 0.4666], ["O", 0.564, 0.3223, 0.1895], ["Si", 0.9605, 0.5141, 0.2747], ["Si", 0.6104, 0.7567, 0.2553], ["O", 0.2926, 0.0716, 0.4903], ["O", 0.2202, 0.6674, 0.6348], ["O", 0.5486, 0.2088, 0.7267], ["O", 0.5845, 0.8895, 0.247]]}, "run_times": ["r²SCAN and HSE06 on the channel in our DFT code, 2 runs (3 to 12 atoms): 10 to 58 s each on 16 vCPUs (AMD EPYC).", "melt, quench and vibrations of the glass with PET-MAD, 6 runs (114 atoms): 1,279 to 2,424 s each on 4 vCPUs (AMD EPYC, Intel Xeon).", "r²SCAN relaxation of the glass in our DFT code, 6 runs (114 atoms): 92 to 279 s each on 16 vCPUs (AMD EPYC, Intel Xeon).", "levels of the glass in our DFT code, once with HSE06 and twice with dielectric-dependent PBE0, 6 runs (114 atoms): 265 to 495 s each on 16 vCPUs (AMD EPYC, Intel Xeon).", "melt and quench of the film with PET-MAD, 16 runs (147 atoms): 1,094 to 2,030 s each on 4 vCPUs (AMD EPYC, Intel Xeon).", "relaxation of the sheet on the film with PET-MAD and D3, 16 runs (183 atoms): 310 to 762 s each on 4 vCPUs (AMD EPYC, Intel Xeon).", "r²SCAN+rVV10 relaxation of the stack in our DFT code, 16 runs (183 atoms): 74 to 275 s each on 16 vCPUs (AMD EPYC)."]}